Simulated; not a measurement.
{"formula": "SrSnO3", "space_group": "Pm-3m", "property": "Raman spectrum", "method": {"name": "harmonic modes at Γ, from force constants and Born charges by perturbation theory in r²SCAN", "program": "The DFT code, with our own scripts for the modes and their symmetries", "known_error": "In our tests on 40 insulators, half of 110 measured Raman lines were met within 1.4%, and nine in ten within 7%."}, "notes": ["The values leave out spin–orbit coupling.", "The remaining notes are on the crystal's structure and ground state.", "The gap of an oxide of Zn, Cd, In or tetravalent Sn in r²SCAN is often half the real one."], "caution": "Some of these results are doubtful; see the notes after them.", "values": {"lines_allowed_by_symmetry": 0, "strongest_line_cm-1": null, "strongest_line_percent_of_area": null, "strongest_line_efficiency_1e-9_per_cm_per_sr": 0, "total_efficiency_1e-9_per_cm_per_sr": 0, "lines": [], "optical_modes_by_where_symmetry_allows_them": {"infrared": "3T1u", "neither Raman nor infrared": "T2u"}, "mean_electronic_permittivity": 3.87}, "structure": {"cell": {"a": 4.06}, "sites": [["Sr", "1a", 0, 0, 0], ["Sn", "1b", 0.5, 0.5, 0.5], ["O", "3c", 0, 0.5, 0.5]], "relaxed_in": "r²SCAN", "starting_structure": "a calculated one from the Materials Project"}, "ground_state": {"method": "r²SCAN", "program": "dft", "energy_above_hull_meV_per_atom": 35, "magnetic_order": "none"}, "notes_on_the_results": {"notes": ["There is no first-order Raman line. Weaker scattering by pairs of phonons isn't calculated.", "Its harmonic spectrum, by frozen waves, has a mode of 169i cm⁻¹ at R, so the crystal may distort at 0 K, and all of this is for the undistorted structure.", "The remaining notes are on the crystal's structure and ground state.", "The crystal lies 35 meV per atom above another structure of this formula, a measured one (COD 9014162) in space group Pnma."]}, "run_times": {"this_property": ["r²SCAN DFPT Γ-point phonons, permittivity and Born charges with their ground state (5 atoms, 128 k-points, further k-points of its own for the field's response): 15 s on 4 vCPUs (AMD EPYC)."]}}